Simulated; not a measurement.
{"formula": "V4MoSe9S", "space_group": "R3m", "property": "magnetic ground state among collinear orders", "method": {"name": "r²SCAN+rVV10", "program": "dft", "known_error": "On metals of V to Ni other than oxides and halides in our tests, it told rightly whether a magnet has a net moment or is an antiferromagnet in 82 of 96, made strong magnets' net moments 14% too large on average, and gave moments to 13 of 22 that have no magnetic order. Its competing phases and elements may have used any of our builds. Put on one zero, their energies agreed within 0.13 meV per atom in nine of ten, but about one magnetic run in fifty ended in another state."}, "notes": ["The moments are spins alone, and a site's is that within a sphere whose radius is about 0.4 of its atom's shortest bond.", "A label such as V1 counts that element's sites, in the structure's order.", "The polarisation is averaged over about 0.1 eV, and is negative since it favours the spin of the negative moments.", "Moments that are too large can reverse the polarisation's sign, as they do in iron.", "r²SCAN+rVV10 can give a metal moments that are too large, or that the real one lacks, and can choose the wrong order."], "caution": "Some of these results are doubtful; see the notes after them.", "structure": {"cell": {"a": 3.313, "c": 95.708}, "sites": [["V", "3a", 0, 0, 0], ["V", "3a", 0, 0, 0.1993], ["V", "3a", 0, 0, 0.4004], ["V", "3a", 0, 0, 0.5996], ["Mo", "3a", 0, 0, 0.7983], ["Se", "3a", 0, 0, 0.0505], ["Se", "3a", 0, 0, 0.0836], ["Se", "3a", 0, 0, 0.2497], ["Se", "3a", 0, 0, 0.2829], ["Se", "3a", 0, 0, 0.4824], ["Se", "3a", 0, 0, 0.6501], ["Se", "3a", 0, 0, 0.6833], ["Se", "3a", 0, 0, 0.8494], ["Se", "3a", 0, 0, 0.8825], ["S", "3a", 0, 0, 0.4494]], "relaxed_in": "r²SCAN+rVV10", "starting_structure": "a calculated one, made by putting other elements into a structure from the Materials Project or the Crystallography Open Database and relaxing it with the learned potential PET-OMat"}, "values": {"magnetic_order": "ferrimagnetic", "kind_of_order_is_decided_in_this_method": false, "net_moment_μB_per_formula_unit": 0.0, "site_moments_μB": {"V1": 1.04, "V2": 1.02, "V3": -1.03, "V4": -1.03, "Se1": 0.09, "Se2": 0.09, "Se3": 0.09, "Se4": 0.09, "Se6": -0.09, "Se7": -0.09, "Se8": -0.09, "Se9": -0.09}, "spin_polarisation_at_fermi_level_percent": -47, "list_of_orders": [{"order": "the ground state's order (spins opposed in all of the V1–V4 pairs at 6.69 Å, all of the V2–V4 pairs at 6.69 Å and all of the V2–V3 pairs at 12.80 Å)", "energy_meV_per_magnetic_atom": -0.6}, {"order": "spins opposed in all of the V1–V4 pairs at 6.69 Å, all of the V2–V4 pairs at 6.69 Å and none of the V2–V3 pairs at 12.80 Å", "energy_meV_per_magnetic_atom": -0.6}, {"order": "spins opposed in none of the V1–V4 pairs at 6.69 Å, all of the V2–V4 pairs at 6.69 Å and all of the V2–V3 pairs at 12.80 Å", "energy_meV_per_magnetic_atom": -0.5}, {"order": "parallel spins", "energy_meV_per_magnetic_atom": 0}]}, "ground_state": {"method": "r²SCAN+rVV10", "program": "dft", "energy_above_hull_meV_per_atom": 12}, "notes_on_the_results": {"notes": ["By their coarse meshes of k-points, the list's energies can be several meV off.", "The magnetic order is undecided, since the lowest states are too close to rank with confidence. One of them has a net moment of 2.0 μB per formula unit, and the values are for another. Its opposed V moments are equal, as in an antiferromagnet, and it counts as ferrimagnetic only because no symmetry relates their sites. Spins are parallel out to 6.63 Å, and opposed in all of the V1–V4 pairs at 6.69 Å and in all of the V2–V4 pairs at 6.69 Å.", "This is the lowest state found from 40 collinear starts. The list's distances and energies, per V, are from rougher runs with fewer k-points, on the structure relaxed from parallel spins. With the full k-points, and relaxed only where that promised a gain, this state lies 0.6 meV per V below parallel spins. Relaxing this order promised next to no gain, so its structure is the one to which the parallel start relaxed. The list leaves out further states, from −0.5 up.", "The spin of the positive moments has a gap of 0.12 eV, with the Fermi level within 0.05 eV of its lower edge.", "The ground state's bands, in r²SCAN+rVV10, touch or overlap only slightly, and that functional can close a real gap."]}}